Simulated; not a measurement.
{"formula": "Cr5GeB2", "space_group": "I4/mcm", "property": "relaxed structure and formation energy", "method": {"name": "r²SCAN", "program": "dft", "known_error": "On magnetic metals in our tests, it missed measured formation enthalpies by 0.08 eV per atom and volumes by 2% on average. Its competing phases and elements may have used any of our builds. Put on one zero, their energies agreed within 0.13 meV per atom in nine of ten, but about one magnetic run in fifty ended in another state."}, "notes": ["A learned potential took the relaxation's first steps, and DFT finished it. No distortion of lower symmetry was looked for, except any that an order of spins or orbitals brings, so the crystal may be unstable against one.", "The hull is built from a list of measured and predicted phases of these elements, in the same method. Most of those were relaxed by a learned potential and then loosely by DFT, which in a few left the potential's cell as it was.", "In our tests the cohesive energies of 22 transition metals missed by 0.4 eV per atom on average, and a compound carries its elements' errors in proportion.", "A label such as Cr1 counts that element's sites, in the structure's order.", "Our list of phases has no other structure of this formula, so none was compared.", "r²SCAN puts the magnetic metals Cr, Fe and Co too low in energy beside many of their compounds, so one that has been made can seem unstable, most of all where that element is among its competing phases. In our tests, the formation energies of CoSb, Co₂P, Zr₂Co, HfCo₂, FeGe, FeSi and Cr₃Si lay about 0.1 to 0.2 eV per atom above measured ones, but those of Pt's alloys with Cr or Fe (CrPt₃, FePt, FePt₃ and Fe₃Pt) lay about as far below.", "r²SCAN can give a metal moments that are too large, or that the real one lacks, and can choose the wrong order."], "caution": "Some of these results are doubtful; see the notes after them.", "values": {"formation_energy_eV_per_atom": -0.177, "energy_above_hull_meV_per_atom": 39, "cohesive_energy_eV_per_atom": 4.39, "band_gap_eV": 0.0, "states_at_fermi_level_per_eV_per_atom": 0.28, "unenhanced_sommerfeld_coefficient_mJ_per_K2_per_mol_of_atoms": 0.65, "density_g_per_cm3": 6.72, "volume_Å3_per_atom": 10.94, "magnetic_order": "antiferromagnetic", "kind_of_order_is_decided_in_this_method": true, "net_moment_μB_per_formula_unit": 0.0, "dimensions_of_bonding": 3, "is_polar": false, "nearest_neighbours_Å": {"B–B": 1.91, "Cr–B": 2.18, "Cr–Ge": 2.47}, "neighbours": {"Cr1": "4 B at 2.30 Å, 8 Cr at 2.56 Å and 2 Ge at 2.66 Å", "Cr2": "3 B (2 at 2.18 and 1 at 2.23 Å), 2 Ge at 2.47 Å and 9 Cr at 2.56 to 3.02 Å", "Ge": "10 Cr (8 at 2.47 and 2 at 2.66 Å)", "B": "1 B at 1.91 Å and 8 Cr (4 at 2.18, 2 at 2.23 and 2 at 2.30 Å)"}, "lowest_mixture_of_other_formulas": [{"formula": "CrB", "space_group": "I4_1/amd", "share_of_atoms": 0.5, "formation_energy_eV_per_atom": -0.424, "structure_is_from": "the Materials Project"}, {"formula": "Cr5Ge3", "space_group": "I4/mcm", "share_of_atoms": 0.333, "formation_energy_eV_per_atom": -0.012, "structure_is_from": "the Materials Project"}, {"formula": "Cr", "share_of_atoms": 0.167}], "energy_above_that_mixture_meV_per_atom": 39}, "structure": {"cell": {"a": 5.741, "c": 10.626}, "sites": [["Cr", "4c", 0, 0, 0], ["Cr", "16l", 0.1686, 0.6686, 0.1324], ["Ge", "4a", 0, 0, 0.25], ["B", "8h", 0.3821, 0.8821, 0]], "relaxed_in": "r²SCAN", "before_relaxation": {"source": "a calculated one, made by putting other elements into a structure from the Materials Project or the Crystallography Open Database and relaxing it with the learned potential PET-OMat", "space_group": "I4/mcm", "cell": {"a": 5.634, "c": 10.519}, "sites": [["Cr", "4c", 0, 0, 0], ["Cr", "16l", 0.1656, 0.6656, 0.1337], ["Ge", "4a", 0, 0, 0.25], ["B", "8h", 0.3807, 0.8807, 0]]}}, "notes_on_the_results": {"notes": ["The states at the Fermi level are averaged over about 0.1 eV. Its bands overlap so little that this average may be what gives it most of them, so they and the Sommerfeld coefficient are only rough.", "The formation energy is relative to antiferromagnetic bcc Cr, diamond Ge and α-rhombohedral B.", "It has no gap, as the valence and conduction bands overlap, by at least 0.07 eV."]}, "run_times": {"relaxation_and_ground_state": ["The learned potential PET-OMat, first guess at the structure, which DFT may not use (16 atoms): 12 s on 4 vCPUs (Intel Xeon).", "r²SCAN single point, 3 runs (16 atoms, spin-polarised): from 59 s to 2.7 min (both of those: 200 k-points, light settings) on 4 vCPUs, summing to 4.9 min.", "r²SCAN single point, 3 runs (16 atoms, 200 k-points, spin-polarised, light settings): 2.2 to 5.2 min each on 16 vCPUs, summing to 9.9 min.", "r²SCAN relaxation, 3 runs (spin-polarised): from 61 s (32 atoms, 128 k-points, 6 steps) to 85 s (16 atoms, 245 k-points, 8 steps) on 4 vCPUs, summing to 3.6 min.", "r²SCAN single point, 55 runs: from 10 s (16 atoms, 200 k-points, light settings) to 12 min (16 atoms, 200 k-points, spin-polarised, light settings) on 4 vCPUs, summing to 2.1 h.", "r²SCAN single point, 8 runs (spin-polarised, light settings): from 14 s to 48 s (both of those: 16 atoms, 200 k-points) on 16 vCPUs, summing to 4.1 min.", "r²SCAN single point, 3 runs (16 atoms, 200 k-points, spin-polarised, light settings): 5 s each on one H100 GPU, summing to 15 s.", "r²SCAN single point, with its SCF unconverged, 2 runs (16 atoms, 200 k-points, spin-polarised, light settings): 11 to 23 min each on 4 vCPUs.", "r²SCAN single point with band energies, 3 runs (32 atoms, 294 k-points, spin-polarised): from 46 s (bands at 86 k-points) to 2.0 min (bands at 239 k-points) on 16 vCPUs, summing to 3.8 min.", "r²SCAN single point with band energies (32 atoms, 294 k-points, bands at 47 k-points, spin-polarised): 5 s on one H100 GPU.", "Together these used 16 vCPU-hours and 20 s of an H100."]}}